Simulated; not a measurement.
{"formula": "KZrF5·H2O", "space_group": "P2_1/c", "property": "band gap", "method": {"name": "HSE06, without phonons or spin–orbit coupling, but for the values that name the coupling", "program": "dft"}, "notes": ["Coordinates of k are in the reciprocal axes of the conventional cell."], "values": {"band_gap_eV": 8.27, "gap_type": "indirect, but nearly direct", "valence_top_at": "zone-boundary point k = (0.5, 0, 0)", "conduction_bottom_at": "zone-boundary point k = (0, 0.5, 0)", "least_direct_gap_eV": 8.29, "least_direct_gap_at": "Γ", "band_gap_with_spin_orbit_eV": 8.27}, "structure": {"cell": {"a": 7.614, "b": 12.061, "c": 11.029, "beta": 99.04}, "sites": [["K", "4e", 0.2031, 0.0389, 0.1453], ["K", "4e", 0.2953, 0.0237, 0.6199], ["Zr", "4e", 0.023, 0.2344, 0.3768], ["Zr", "4e", 0.4697, 0.243, 0.3906], ["O", "4e", 0.1278, 0.6558, 0.7765], ["O", "4e", 0.3806, 0.6419, 0.4617], ["H", "4e", 0.0828, 0.6504, 0.8553], ["H", "4e", 0.2566, 0.6602, 0.7941], ["H", "4e", 0.2516, 0.6444, 0.454], ["H", "4e", 0.4133, 0.6449, 0.3793], ["F", "4e", 0.011, 0.1366, 0.5242], ["F", "4e", 0.0372, 0.6302, 0.5266], ["F", "4e", 0.0633, 0.6164, 0.2461], ["F", "4e", 0.21, 0.2027, 0.7715], ["F", "4e", 0.249, 0.1232, 0.3829], ["F", "4e", 0.253, 0.7209, 0.1142], ["F", "4e", 0.2806, 0.2025, 0.9961], ["F", "4e", 0.4477, 0.6306, 0.9782], ["F", "4e", 0.4685, 0.6241, 0.7064], ["F", "4e", 0.4888, 0.1423, 0.2457]], "relaxed_in": "r²SCAN", "starting_structure": "a measured one from the Crystallography Open Database"}, "ground_state": {"method": "r²SCAN", "program": "dft", "energy_above_hull_meV_per_atom": 1, "band_gap_eV": 6.78, "magnetic_order": "none"}, "notes_on_the_results": {"notes": ["Spin–orbit coupling doesn't change the gap in r²SCAN on this structure, and so is taken not to change HSE06's."], "on_the_method": {"known_error": "In our tests on 19 crystals other than halides to which it gave over 6 eV, HSE06 missed the measured gap, mostly an edge of absorption, by 0.65 eV on average, and was usually too narrow."}}, "run_times": {"this_property": ["HSE06 single point with band energies (80 atoms, 6 k-points, bands at 8 k-points): 74 s on 32 vCPUs (AMD EPYC).", "r²SCAN+SOC single point with band energies (80 atoms, 12 k-points, with a search for the band edges over many further k-points): 82 s on 16 vCPUs (Intel Xeon).", "Together these used 61 vCPU-minutes.", "Of these, the runs added for a study of the band edges with spin–orbit coupling (methods run: r²SCAN+SOC) used 22 vCPU-minutes.", "A calculation may also rest on runs that weren't added for it."]}}